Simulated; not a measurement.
{"material": "amorphous SiO₂/largely crystalline HfO₂ with an oxide layer of 75% Sr and 25% Zr", "family": "dipole layers between amorphous silica and largely crystalline hafnia", "design": {"dopant": "Sr", "codopant": "Zr", "share": 25}, "added_cations_1e14_per_cm2": {"Sr": 5.44, "Zr": 1.81}, "method": "Learned potentials made this structure. NEP89 quenched the two films, and PET-MAD relaxed them, and then, with every mass set to 25 u, melted the middle of the stack at 5000 K, held it at 3200 K for 4.5 ps, cooled it to 1400 K in 9 ps and then to 100 K, and relaxed it. r²SCAN at 500 eV (PAW, Γ point, dipole correction) then relaxed it for up to 12 steps, towards 0.12 eV/Å. Atoms tagged 0 stayed where the potentials put them, and those tagged 2 moved as one body. The undoped stacks' and crystalline oxides' values were calculated beforehand in the DFT code, with the same PAW files. A threshold shift is the vacuum step of a blank, which is the same stack with a layer of HfO₂, less this stack's.", "check_against_measurements": "This method missed its check: for six elements, differences between mean shifts were 0.32 V off, where 0.25 was allowed and predicting no change gives 0.44. That supports a large change's direction, and not its size. The other quantities are unchecked. Measured with Sr alone, in other stacks: the most negative of five caps of unknown dose (Kirsch et al., Applied Physics Letters, 2008), whose shifts were 0.25 to 0.6 V in size (Sivasubramani et al., VLSI Symposium 2007). No measured shift was compared for Zr.", "limits": "There is no silicon channel, gate metal or fixed charge, and the layer was put at the interface by hand. The potentials have no explicit long-range electrostatics. PET-MAD's energies favour large dipoles more than r²SCAN's do, so it probably exaggerates differences between layers. The slab's free faces can set its gap. The melt's height is fixed by an assumed volume for each oxide, which the added thickness mostly repeats.", "note": "This is one small glass. Its step scatters from glass to glass by 0.6 to 1.2 V, depending on the layer, so only the mean of many is a prediction. A state's shares are as the DFT code divides it among the atoms, and another division would give other shares.", "zero_of_the_shifts": "The blank only adds HfO₂ to HfO₂, which should shift nothing, yet its vacuum step lies 0.26 ± 0.05 V from that of the stack with no layer, for an unknown cause. So the zero of these shifts is unsure by about that much, and those from the blank were mostly more negative than the measured ones.", "threshold_shift_of_all_cells_V": {"mean": -1.057, "standard_error": 0.075, "cells": 128, "mean_from_the_stack_with_no_layer": -0.793}, "r2SCAN": {"vacuum_step_hafnia_less_silica_eV": -0.287, "slab_gap_eV": 3.864, "highest_filled_state_shares": {"O": 0.95, "Si": 0.03, "Hf": 0.0, "Zr": 0.0, "Sr": 0.02}, "lowest_empty_state_shares": {"O": 0.47, "Si": 0.04, "Hf": 0.42, "Zr": 0.03, "Sr": 0.04}, "threshold_shift_V": -1.052, "largest_force_left_eV_per_angstrom": 0.063, "dopants": {"Sr": {"effective_coordination_number": 5.21, "oxygen_bond_angstrom": 2.544, "share_of_its_oxygens_on_Si": 0.62, "share_of_its_oxygens_on_Hf": 0.52}, "Zr": {"effective_coordination_number": 5.15, "oxygen_bond_angstrom": 2.077, "share_of_its_oxygens_on_Si": 0.25, "share_of_its_oxygens_on_Hf": 0.75}}, "Si_O_Si_bridges": 40, "oxygens_on_one_Si": 16, "O_O_bonds": 0}, "structure_from_the_learned_potentials": {"cell_angstrom": [10.5, 10.5, 29.0], "elements": "O Si O O O O Si O O O Si O O O Si O O Si O Si O Si O O O Si O Si Si O Si Si O O O O Si O O O O O Si O O O O O Si Si Si Si O O O O O O O O Si O O Si Si Si O O Si O Si O Hf O O O Hf Hf Hf O O O Hf Hf O O O Hf Hf O O Hf O O O O Hf O O Hf Hf Hf O O O O O O Hf O Hf O O O O O Hf O Hf Hf O Hf O Hf O O O O O O Hf O Hf O O O O O Hf Hf O O O O O Zr Sr O O Sr Sr Sr O O O O Sr O Sr O O Zr", "tags": "101011110110010110111010100010111101110000100001001010100100000101101100222222211122122112121111122112221122211121212121212121212211221212111211111111111111111111", "positions_angstrom": [[0.615, 0.105, 15.692], [9.276, 6.598, 8.724], [1.299, 10.346, 10.26], [2.996, 5.014, 5.007], [9.888, 8.917, 11.588], [6.579, 1.468, 11.082], [9.051, 4.097, 13.904], [0.217, 0.65, 12.516], [1.563, 6.036, 6.738], [8.462, 6.1, 10.105], [0.836, 2.159, 12.591], [9.256, 2.443, 7.291], [2.486, 1.594, 8.731], [7.222, 6.86, 15.869], [8.118, 1.306, 7.18], [9.16, 0.774, 10.416], [3.976, 6.935, 11.396], [5.619, 5.34, 8.278], [3.795, 0.816, 10.899], [2.753, 0.355, 9.739], [9.012, 3.569, 17.63], [3.418, 9.474, 7.261], [5.283, 5.355, 9.843], [8.483, 7.932, 8.205], [4.933, 1.634, 13.076], [4.455, 5.193, 5.71], [5.246, 6.572, 5.347], [1.819, 4.564, 6.074], [5.211, 0.756, 11.691], [4.248, 5.209, 7.368], [3.627, 1.678, 14.079], [1.223, 3.952, 10.086], [4.411, 4.435, 12.202], [0.692, 2.724, 16.351], [0.328, 7.123, 8.67], [2.631, 4.747, 10.167], [10.36, 10.33, 11.097], [0.026, 4.848, 10.753], [0.644, 3.569, 8.578], [4.739, 2.2, 7.424], [10.146, 8.079, 6.296], [4.772, 8.794, 6.685], [8.93, 4.706, 10.929], [6.522, 4.073, 7.759], [7.016, 1.912, 6.146], [3.622, 9.763, 8.864], [6.17, 6.789, 7.806], [8.328, 3.304, 10.306], [5.922, 2.996, 6.668], [5.887, 7.631, 6.432], [7.865, 1.717, 10.095], [8.675, 8.676, 6.78], [2.214, 2.052, 13.396], [8.685, 10.321, 6.829], [1.188, 2.647, 11.083], [0.257, 4.085, 5.971], [2.465, 3.141, 6.595], [8.522, 4.854, 12.503], [2.119, 8.528, 7.114], [7.323, 1.287, 8.595], [10.026, 3.853, 7.425], [3.101, 0.407, 6.528], [5.366, 3.873, 5.408], [6.931, 8.012, 14.754], [0.922, 7.451, 7.177], [10.327, 1.308, 16.451], [6.045, 1.373, 16.043], [9.201, 5.213, 7.825], [3.982, 5.362, 11.002], [5.619, 9.77, 12.105], [3.167, 1.871, 7.276], [7.318, 8.254, 5.942], [9.769, 2.398, 22.464], [8.414, 9.402, 23.924], [3.164, 5.898, 23.934], [8.414, 5.898, 23.925], [9.782, 5.897, 22.457], [7.113, 4.146, 23.563], [9.782, 9.399, 22.455], [9.778, 5.954, 20.408], [9.174, 6.101, 17.92], [7.176, 5.112, 19.515], [1.867, 7.648, 23.564], [7.119, 7.649, 23.555], [1.93, 5.029, 16.545], [8.356, 0.662, 21.974], [5.964, 2.4, 23.992], [10.412, 4.845, 16.892], [9.485, 7.729, 19.426], [3.106, 4.141, 21.983], [3.008, 1.12, 17.447], [1.859, 0.65, 23.571], [1.706, 8.052, 15.785], [4.419, 9.39, 20.371], [6.952, 2.432, 18.768], [5.243, 0.281, 18.442], [3.633, 0.713, 19.601], [0.712, 2.398, 23.993], [5.635, 4.146, 22.179], [7.332, 2.749, 16.757], [5.626, 3.869, 19.209], [4.53, 5.899, 22.461], [0.386, 4.146, 22.181], [5.974, 5.904, 23.984], [5.02, 6.892, 18.108], [9.645, 2.386, 20.344], [3.118, 7.65, 21.979], [5.634, 0.652, 22.179], [4.518, 2.4, 22.47], [0.635, 4.337, 18.899], [2.398, 4.387, 19.858], [4.357, 5.614, 20.356], [5.975, 9.397, 23.985], [0.207, 8.342, 18.044], [5.645, 7.65, 22.167], [1.996, 2.234, 19.919], [7.112, 0.651, 23.562], [7.637, 8.112, 18.848], [4.529, 9.4, 22.463], [1.491, 9.557, 17.29], [3.155, 2.401, 23.952], [3.88, 7.497, 19.637], [8.356, 4.139, 21.975], [9.061, 4.225, 19.626], [0.722, 5.902, 23.988], [6.166, 4.388, 17.186], [3.163, 9.401, 23.935], [4.655, 2.404, 20.338], [0.386, 0.653, 22.18], [3.105, 0.662, 21.984], [3.004, 6.821, 16.694], [3.403, 8.78, 17.565], [1.861, 4.146, 23.57], [8.406, 2.4, 23.943], [4.094, 6.51, 15.203], [0.396, 7.649, 22.171], [10.475, 0.762, 17.992], [8.369, 7.651, 21.97], [0.469, 0.85, 19.916], [2.681, 3.042, 16.76], [9.736, 9.61, 20.32], [0.722, 9.396, 23.986], [3.641, 3.875, 18.352], [1.934, 10.068, 19.394], [6.313, 7.265, 13.452], [6.993, 6.461, 17.784], [6.376, 7.625, 11.058], [8.797, 1.402, 16.007], [10.174, 3.024, 13.337], [10.465, 8.836, 14.009], [4.036, 8.274, 13.529], [7.194, 0.07, 19.848], [7.732, 3.437, 14.611], [3.581, 0.233, 14.813], [9.773, 5.058, 14.985], [5.79, 9.07, 15.386], [7.314, 0.667, 14.066], [2.356, 6.45, 18.971], [5.545, 4.891, 14.204], [8.199, 8.948, 14.425], [3.819, 2.901, 15.166], [4.76, 10.393, 16.569]]}, "structure_after_r2SCAN": {"cell_angstrom": [10.5, 10.5, 29.0], "elements": "O Si O O O O Si O O O Si O O O Si O O Si O Si O Si O O O Si O Si Si O Si Si O O O O Si O O O O O Si O O O O O Si Si Si Si O O O O O O O O Si O O Si Si Si O O Si O Si O Hf O O O Hf Hf Hf O O O Hf Hf O O O Hf Hf O O Hf O O O O Hf O O Hf Hf Hf O O O O O O Hf O Hf O O O O O Hf O Hf Hf O Hf O Hf O O O O O O Hf O Hf O O O O O Hf Hf O O O O O Zr Sr O O Sr Sr Sr O O O O Sr O Sr O O Zr", "tags": "101011110110010110111010100010111101110000100001001010100100000101101100222222211122122112121111122112221122211121212121212121212211221212111211111111111111111111", "positions_angstrom": [[0.701, -0.109, 15.379], [9.276, 6.598, 8.724], [1.332, 10.306, 10.215], [2.996, 5.014, 5.007], [9.879, 8.862, 11.426], [6.659, 1.474, 11.064], [9.102, 4.029, 13.766], [0.241, 0.586, 12.424], [1.563, 6.036, 6.738], [8.457, 6.091, 10.078], [0.879, 2.086, 12.501], [9.256, 2.443, 7.291], [2.486, 1.594, 8.731], [7.268, 6.6, 15.543], [8.118, 1.306, 7.18], [9.207, 0.766, 10.336], [3.901, 6.949, 11.255], [5.619, 5.34, 8.278], [3.838, 0.839, 10.846], [2.77, 0.361, 9.73], [9.12, 3.424, 17.32], [3.418, 9.474, 7.261], [5.29, 5.344, 9.83], [8.483, 7.932, 8.205], [5.006, 1.648, 12.965], [4.455, 5.193, 5.71], [5.246, 6.572, 5.347], [1.819, 4.564, 6.074], [5.267, 0.752, 11.613], [4.248, 5.209, 7.368], [3.692, 1.588, 13.94], [1.23, 3.952, 10.067], [4.325, 4.423, 12.124], [0.768, 2.529, 16.042], [0.328, 7.123, 8.67], [2.617, 4.765, 10.069], [10.379, 10.288, 11.016], [0.037, 4.852, 10.737], [0.644, 3.569, 8.578], [4.739, 2.2, 7.424], [10.146, 8.079, 6.296], [4.772, 8.794, 6.685], [8.938, 4.691, 10.868], [6.522, 4.073, 7.759], [7.016, 1.912, 6.146], [3.622, 9.763, 8.864], [6.17, 6.789, 7.806], [8.378, 3.298, 10.208], [5.922, 2.996, 6.668], [5.887, 7.631, 6.432], [7.917, 1.718, 10.063], [8.675, 8.676, 6.78], [2.263, 1.968, 13.29], [8.685, 10.321, 6.829], [1.234, 2.624, 11.012], [0.257, 4.085, 5.971], [2.465, 3.141, 6.595], [8.485, 4.787, 12.417], [2.119, 8.528, 7.114], [7.323, 1.287, 8.595], [10.026, 3.853, 7.425], [3.101, 0.407, 6.528], [5.366, 3.873, 5.408], [6.979, 7.818, 14.5], [0.922, 7.451, 7.177], [10.429, 1.101, 16.142], [6.178, 1.179, 15.757], [9.201, 5.213, 7.825], [3.939, 5.37, 10.935], [5.668, 9.755, 11.973], [3.167, 1.871, 7.276], [7.318, 8.254, 5.942], [9.955, 2.222, 22.125], [8.6, 9.226, 23.586], [3.35, 5.722, 23.595], [8.6, 5.722, 23.587], [9.968, 5.721, 22.118], [7.299, 3.97, 23.224], [9.968, 9.223, 22.117], [9.941, 5.765, 20.072], [9.299, 5.952, 17.606], [7.314, 4.984, 19.21], [2.053, 7.472, 23.225], [7.305, 7.473, 23.217], [2.037, 4.859, 16.264], [8.542, 0.486, 21.635], [6.15, 2.224, 23.653], [10.53, 4.692, 16.622], [9.625, 7.542, 19.092], [3.292, 3.965, 21.644], [3.092, 0.903, 17.171], [2.046, 0.474, 23.232], [1.936, 7.919, 15.463], [4.598, 9.22, 20.046], [7.126, 2.31, 18.556], [5.375, 0.172, 18.155], [3.754, 0.547, 19.322], [0.898, 2.222, 23.655], [5.821, 3.97, 21.84], [7.433, 2.566, 16.531], [5.734, 3.749, 18.943], [4.716, 5.723, 22.123], [0.572, 3.97, 21.842], [6.16, 5.728, 23.645], [5.128, 6.679, 17.808], [9.804, 2.207, 20.017], [3.304, 7.474, 21.641], [5.82, 0.476, 21.841], [4.704, 2.224, 22.132], [0.766, 4.126, 18.576], [2.502, 4.234, 19.592], [4.533, 5.443, 20.034], [6.161, 9.221, 23.647], [0.356, 8.161, 17.709], [5.831, 7.474, 21.829], [2.13, 2.049, 19.6], [7.299, 0.475, 23.224], [7.776, 7.954, 18.509], [4.715, 9.224, 22.125], [1.643, 9.398, 16.997], [3.342, 2.225, 23.613], [3.993, 7.352, 19.337], [8.543, 3.963, 21.636], [9.172, 4.03, 19.317], [0.909, 5.726, 23.649], [6.246, 4.187, 16.931], [3.349, 9.225, 23.597], [4.794, 2.236, 20.024], [0.572, 0.477, 21.842], [3.291, 0.486, 21.646], [3.138, 6.626, 16.445], [3.532, 8.572, 17.36], [2.047, 3.97, 23.231], [8.592, 2.224, 23.604], [4.22, 6.329, 14.968], [0.583, 7.473, 21.832], [10.621, 0.559, 17.677], [8.555, 7.475, 21.631], [0.599, 0.659, 19.596], [2.717, 2.864, 16.588], [9.89, 9.416, 19.989], [0.908, 9.22, 23.648], [3.742, 3.719, 18.098], [2.07, 9.876, 19.12], [6.323, 7.15, 13.178], [7.102, 6.299, 17.496], [6.326, 7.646, 10.874], [8.888, 1.198, 15.752], [10.194, 2.952, 13.18], [10.532, 8.506, 13.82], [4.02, 8.159, 13.404], [7.338, -0.097, 19.534], [7.832, 3.334, 14.493], [3.674, 0.102, 14.576], [9.887, 5.035, 14.738], [5.868, 8.869, 15.172], [7.478, 0.465, 13.828], [2.461, 6.256, 18.74], [5.662, 4.73, 14.025], [8.27, 8.73, 14.199], [3.908, 2.77, 15.051], [4.883, 10.251, 16.309]]}, "run_times": ["melt and quench of 2 cells with the learned potential PET-MAD, 64 runs (162 atoms): 3,407 to 6,170 s each on 4 vCPUs (AMD EPYC).", "r²SCAN relaxation, 128 runs (162 atoms): 111 to 1,262 s each on 16 vCPUs (AMD EPYC, Intel Xeon).", "HSE06 single point, 4 runs (162 atoms): 439 to 702 s each on 16 vCPUs (AMD EPYC)."]}